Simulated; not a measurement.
{"fragment": "MoOI4", "formula": "MoOI4", "face": "Mo₅Si₃(110)", "about": "Part of a network of reactions for the thermal atomic layer deposition of Mo5Si3 on itself. The slab was cut from the crystal at rev-vdW-DF2's lattice (a = 9.661, c = 4.905 Å), and is 6.8 Å thick, with its lowest 39% of atoms held and Si outermost. In rev-vdW-DF2 it had the lowest surface energy of 18 endings of 3 low-index faces that aren't polar, each in its smallest cell, at chemical potentials midway between those of the film's equilibria with its two neighbouring solids. In rev-vdW-DF2's tests of this slab with Cl, CO and an adatom, a finer k-mesh than the energies' moved an energy of adsorption by up to 0.01 eV (0.7%), a wider cell (where the site was the same) by 0.010 eV (0.5%), and more held layers by 0.11 eV (5.8%), where the percentages are of those energies' mean size.", "method": "Plane-wave PAW DFT. rev-vdW-DF2 made the structures and vibrations, from starts that learned potentials proposed, and r²SCAN+rVV10, optB88-vdW and RPBE are single points on those structures. optB88-vdW is close kin to rev-vdW-DF2, so their agreement shows little, and RPBE has no dispersion, so it binds large fragments too weakly. A star marks what is adsorbed. Each fragment is alone in its cell on a clean face, where a film that grows is crowded and rough. Energies are electronic, with no zero-point energy unless they say so. The slab is Mo30Si24, with its lowest 21 atoms held, in a cell of 1.01 nm² by 25 Å, with a dipole correction. Its k-mesh is 2×2 shifted for structures and 3×3 for energies, which are extrapolated from a Gaussian smearing of 0.2 eV. Each energy had a search for lower electronic states. rev-vdW-DF2's also tested for a magnet, and the other methods have spin only where it found one. Free molecules and solids were relaxed in rev-vdW-DF2 too, in cells and meshes of their own, and each method has one cutoff for them and the slab. Atoms count as bonded within 1.22 times the sum of their covalent radii plus 0.1 Å, and hollows of different stacking aren't told apart. Wavenumbers are with the slab held still, so by the reduced mass the stretch of a bond to one of its atoms is too low, by up to about half where that atom is much the lighter.", "search": "The learned potential PET-MAD relaxed 112 starts, which were made by docking it at random sites. It then tried 96 changes to the lowest. Another learned potential relaxed 144 more starts. DFT relaxed 5 of the proposed structures.", "known_errors": ["Against 9 binding energies of H, O and small molecules on Ru, Rh and Ir, derived from measurements, the mean absolute error was 0.33 eV (29% of the mean size) in rev-vdW-DF2, 0.49 (43%) in r²SCAN+rVV10, 0.33 (29%) in optB88-vdW and 0.29 (25%) in RPBE. In rev-vdW-DF2, all of them were too strong. RPBE's error is mostly that of NH₃ and two alkanes, which it binds too weakly or not at all. In rev-vdW-DF2, 7 differences between them of over 0.2 eV (0.61 on average) were 25% off, and 100% had the right sign. So rev-vdW-DF2 missed our pass mark (0.2 eV and 25%, with differences under 50% off and 85% right in sign). Trends between faces are barely tested. No measured case had a halogen, a precursor or a large ligand, or was on Mo or a compound.", "In all 26 whole reactions that were checked against tabulated enthalpies (of metal halides, carbonyls and RuO₄), all four methods put the way from the gaseous precursor to the film too far uphill, by a mean 1.6 to 1.9 eV a molecule (47% to 57% of the mean size). Their spread doesn't show this error, and how it's shared among the steps is unknown.", "A random 75 early fragments were searched again, about three times as hard and from another seed. In rev-vdW-DF2 that found a state over 0.1 eV lower (3% of a mean formation energy) in 6 of them, by at most 0.8 eV. The larger ones among them had had about 50 to 65 starts on PET-MAD, where later ones have 112."], "first_starts_that_became_something_else_on_PET-MAD": {"MoOI3* + I*": 42, "MoOI2* + 2 I*": 22, "MoOI* + 3 I*": 5, "MoI3* + I* + O*": 3, "others": 3}, "adsorption_energy_eV": {"reaction": "MoOI4(g) → MoOI4*", "rev-vdW-DF2": -4.58, "r²SCAN+rVV10": -4.91, "optB88-vdW": -4.41, "RPBE": -2.35, "range": "2.56 eV, 63% of their mean size (0.50 eV without RPBE)", "signs": "agree"}, "formation_energy_eV": {"reaction": "Mo(solid) + 4 HI(g) + H2O(g) → MoOI4* + 3 H2(g)", "rev-vdW-DF2": -5.55, "r²SCAN+rVV10": -5.8, "optB88-vdW": -5.74, "RPBE": -3.25, "range": "2.55 eV, 50% of their mean size (0.25 eV without RPBE)", "signs": "agree"}, "desorption": {"about": "Whole, by detailed balance with an ideal gas, assuming that every collision sticks with no barrier, on 15 sites a nm². It may react sooner. The adsorbate's atoms vibrate harmonically on a rigid slab, with imaginary modes and those under 50 cm⁻¹ raised to that, which understates the entropy of what is loosely bound.", "°C": [200, 300, 400], "rev-vdW-DF2_zero_point_change_on_adsorbing_eV": 0.03, "free_energy_of_adsorption_at_10_Pa_eV": {"rev-vdW-DF2": [-3.03, -2.72, -2.42], "r²SCAN+rVV10": [-3.36, -3.05, -2.75], "optB88-vdW": [-2.86, -2.55, -2.25], "RPBE": [-0.81, -0.5, -0.19]}, "log10_rate_constant_per_s": {"rev-vdW-DF2": [-28.8, -20.5, -14.7], "r²SCAN+rVV10": [-32.3, -23.4, -17.1], "optB88-vdW": [-27.0, -19.0, -13.4], "RPBE": [-5.1, -0.9, 2.0], "range": [27.2, 22.5, 19.1], "range_without_RPBE": [5.3, 4.4, 3.7]}}, "in_rev-vdW-DF2": {"bonded": "Mo to 3 Mo and 3 Si; I to 2 Mo (×2); I to 2 Si; O to 1 Si", "bonds_to_the_slab_Å": {"Mo1–Si(s)": [2.52, 2.67, 2.67], "Mo1–Mo(s)": [3.17, 3.35, 3.46], "I2–Mo(s)": [2.78, 2.83], "I4–Si(s)": [2.73, 3.13], "I5–Mo(s)": [2.76, 2.82], "O6–Si(s)": [1.65]}, "own_bonds_Å": {"Mo1–I2": 2.83, "Mo1–I3": 2.87, "Mo1–I4": 2.97, "Mo1–I5": 2.87, "Mo1–O6": 2.06}, "bader_charge_e": -1.5, "bader_charges_e": {"Mo1": 0.9, "I2": -0.25, "I3": -0.37, "I4": -0.23, "I5": -0.2, "O6": -1.34}, "work_function_eV": {"clean": 4.92, "with_it": 5.31}, "d_band_centre_of_the_bonded_atoms_when_clean_eV": -0.34, "largest_move_of_a_slab_atom_Å": 0.26, "wavenumbers_cm-1": "37 38 46 66 69 76 87 97 104 105 131 136 151 169 206 254 407 675", "poses_and_their_eV_above_it_on_the_structures_mesh": [["Mo to 3 Mo and 3 Si; I to 2 Mo (×2); I to 2 Si; O to 1 Si", 0.0], ["Mo to 2 Mo and 2 Si; I to 2 Mo; I to 2 Mo and 1 Si; I to 1 Si; O to 2 Si", 0.69], ["Mo to 2 Mo and 1 Si; I to 2 Mo and 1 Si; I to 1 Si; I to 2 Mo; O to 1 Mo and 1 Si", 0.75], ["Mo to 2 Mo and 2 Si; I to 2 Mo and 1 Si; I to 1 Si; I to 2 Mo; O to 1 Si", 0.82]], "structure_Å": "Mo1 0.00 0.00 1.24; I2 2.79 -0.35 1.54; I3 0.23 0.65 4.02; I4 0.00 -2.64 2.61; I5 -0.74 2.77 1.49; O6 -2.00 -0.18 1.72; Mo(s) -0.68 -0.48 -2.01; Si(s) 0.98 1.22 -0.92; Mo(s) -1.75 2.01 -0.97; Mo(s) 1.90 -1.40 -0.88; Si(s) -2.38 -0.54 0.16; Si(s) -0.53 -2.13 -0.01; Mo(s) 3.72 0.62 -0.95; Si(s) 1.41 -3.73 0.04; Mo(s) 0.13 3.95 -0.92"}, "doubts": ["Some of these results are doubtful; see the notes after them."], "notes_on_the_results": {"doubts": ["In DFT 1 of its 5 starts didn't stay whole, and the lowest of those became MoOI3* + I*, so this minimum may be a high and short-lived one, whose energy is no guide to how strongly the face binds it."]}, "run_times": ["a search for a fragment's poses with the learned potential PET-MAD (60 atoms): 588 s on 16 vCPUs (AMD EPYC).", "relaxations with a learned potential, and not DFT (60 atoms): 24 s on one shared H100.", "rev-vdW-DF2 relaxation of a slab, 6 runs (54 to 60 atoms): 20 to 316 s each on 16 vCPUs (AMD EPYC, Intel Xeon).", "rev-vdW-DF2 single point on a slab, with a search for lower electronic states, 3 runs (54 to 60 atoms): 17 to 382 s each on 16 vCPUs (AMD EPYC, Intel Xeon).", "r²SCAN+rVV10 single point on a slab, with a search for lower electronic states, 2 runs (54 to 60 atoms): 51 to 97 s each on 16 vCPUs (AMD EPYC).", "optB88-vdW single point on a slab, with a search for lower electronic states, 2 runs (54 to 60 atoms): 35 to 41 s each on 16 vCPUs (AMD EPYC, Intel Xeon).", "RPBE single point on a slab, with a search for lower electronic states, 2 runs (54 to 60 atoms): 33 to 41 s each on 16 vCPUs (Intel Xeon).", "rev-vdW-DF2 force constants of an adsorbate by finite differences in the DFT code (60 atoms): 320 s on 16 vCPUs (AMD EPYC)."]}